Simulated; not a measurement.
{"formula": "MgIrGa", "space_group": "P-6m2", "property": "optical response and colour of a metal", "method": {"name": "r²SCAN", "program": "dft", "known_error": "In our tests on 21 metals, its reflectance near 633 nm missed the measured one by 4 percentage points in the median, but by 19 to 28 in copper, TiN and AuAl₂, and in an earlier test by 38 in VN."}, "notes": ["The spectrum is that of independent particles, without local fields or spin–orbit coupling. The free electrons' damping isn't calculated, but taken as 0.1 eV. The transitions between bands are smeared by 0.1 eV, and their lifetimes, which would smooth peaks and dips, are left out.", "A reflectance is a flat surface's at normal incidence, and the colour is that of its mirror reflection in daylight. They and ε are means over polarisations. The film is free-standing and has that mean ε, and the sunlight is AM1.5G. The sphere is far smaller than the wavelength, and a value for a range is a mean over photon energy. The dip is the lowest clear local minimum from 390 to 750 nm, and its place is only rough.", "The lowest plasmon is taken as the first energy at which ε₁ rises through zero with an ε₂ under 2, or under 5 if that zero is sharp. The strongest peak of energy loss can lie far higher. Over 8 eV ε₁ often grazes zero, so the plasmon can be many eV wide, and another zero could have counted. Its energy hasn't been tested against measurement."], "values": {"unscreened_plasma_energy_of_free_electrons_eV": 6.52, "least_unscreened_plasma_energy_over_polarisations_eV": 3.79, "polarisation_of_plasmon_and_onset": "across c", "lowest_plasmon_eV": 15.87, "interband_onset_eV": null, "reflectance_percent": {"450 nm": 55, "550 nm": 51, "633 nm": 51, "650 nm": 51}, "permittivity_at_633_nm": {"ε1": 1.4, "ε2": 15}, "dip_in_reflectance": {"wavelength_nm": 600, "reflectance_percent": 49}, "interband_ε2": {"0.5 eV": 0.72, "0.75 eV": 0.36, "1 eV": 1.9, "1.25 eV": 14, "1.5 eV": 17, "2 eV": 14, "3 eV": 15, "5 eV": 8.0}, "colour_CIELAB": {"L*": 77, "a*": -1, "b*": -3, "C*": 3}, "sunlight_absorbed_by_an_opaque_piece_percent": 43, "daylight_through_a_10_nm_film_percent": 27, "width_of_hyperbolic_range_eV": 0.17, "absorption_of_a_small_sphere_in_water_um2_per_um3": {"400 to 700 nm": 13, "700 to 1350 nm": 5.7}, "mean_interband_ε2_from_800_to_2500_nm": 6.6}, "structure": {"cell": {"a": 4.26, "c": 3.027}, "sites": [["Mg", "1a", 0, 0, 0], ["Ir", "1d", "1/3", "2/3", 0.5], ["Ga", "1f", "2/3", "1/3", 0.5]], "relaxed_in": "r²SCAN", "starting_structure": "a calculated one from the Alexandria database"}, "ground_state": {"method": "r²SCAN", "program": "dft", "energy_above_hull_meV_per_atom": 49, "magnetic_order": "none"}, "notes_on_the_results": {"notes": ["The free electrons' plasma energy is 6.52 eV (7.5 across c and 3.8 along c). The plasmon is given for light polarised across c, where the crystal conducts best. That polarisation's ε₁ first rises through zero at 6.85 eV, but with an ε₂ of 4.9 that is too damped to count as a plasmon. With such a loss a zero counts only if its width is under a fifth of its energy, and this one's width is 2.74 eV. The lowest zero that is sharp, or has little loss, is the plasmon at 15.87 eV. By axis, the lowest plasmons are: none under 8 eV (a zero at 6.85 eV is too damped) across c and 0.86 eV along c.", "Up to 8 eV, the mean ε₂ of the transitions between bands has local peaks of 17 at 1.5 eV, 17 at 2.7 eV and 5.9 at 7.2 eV. For light polarised across c, the ε₂ of the transitions between bands is already over 1 at 0.3 eV, the lowest energy that is looked at, so no onset is given. But it falls under 1 higher up. Counting only energies below 5 eV, it stays there longest from 0.46 eV, and that stretch ends at 1.01 eV. A clear window, in which it stays under 1 just above the plasmon, is looked for only where the plasmon lies under 5 eV.", "At 633 nm, by axis, ε is −4.3 + 18i across c and 13 + 8.3i along c. Depending on the polarisation, it reflects 57% across c and 37% along c, a contrast of 20 points.", "Between 0.5 and 5 eV, a small sphere of it in water absorbs with its most prominent peak at 0.81 eV, where its cross-section for each volume is 8.4 μm² per μm³ and ε is −3.1 + 3.5i for the polarisation that absorbs most. By 5 eV that cross-section has risen further, to 62. The sphere's plasmon needs ε₁ near −3.5 and a small ε₂.", "From 0.96 eV to 1.13 eV the crystal is hyperbolic: ε₁ is negative for one polarisation and positive for another, and in both larger in size than ε₂. The loss matters least at 1.12 eV, where ε is −12 + 9.5i across c and 8.0 + 6.7i along c. Its lower end is set by the positive ε₁, and just beyond it ε is 4.3 + 4.5i along c. Its upper end is set by the negative ε₁, and just beyond it ε is −10 + 11i across c.", "The remaining notes are on the crystal's structure and ground state.", "Another structure of this formula, one from Alexandria in space group I2_12_12_1, lies 18 meV per atom below the crystal."]}, "run_times": {"this_property": ["r²SCAN single point with independent-particle optics (3 atoms, 1,400 k-points, 42 bands, k·p interpolation between the k-points): 31 s on 4 vCPUs (Intel Xeon)."]}}